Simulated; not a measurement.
{"step": "CCHCHCHCHC* → 2 CHCHC*", "face": "Mo₅Si₃(110)", "about": "Part of a network of reactions for the thermal atomic layer deposition of Mo5Si3 on itself. The slab was cut from the crystal at rev-vdW-DF2's lattice (a = 9.661, c = 4.905 Å), and is 6.8 Å thick, with its lowest 39% of atoms held and Si outermost. In rev-vdW-DF2 it had the lowest surface energy of 18 endings of 3 low-index faces that aren't polar, each in its smallest cell, at chemical potentials midway between those of the film's equilibria with its two neighbouring solids. In rev-vdW-DF2's tests of this slab with Cl, CO and an adatom, a finer k-mesh than the energies' moved an energy of adsorption by up to 0.01 eV (0.7%), a wider cell (where the site was the same) by 0.010 eV (0.5%), and more held layers by 0.11 eV (5.8%), where the percentages are of those energies' mean size.", "method": "Plane-wave PAW DFT in our DFT code. rev-vdW-DF2 made the structures and vibrations, from starts that learned potentials proposed, and r²SCAN+rVV10, optB88-vdW and RPBE are single points on those structures. optB88-vdW is close kin to rev-vdW-DF2, so their agreement shows little, and RPBE has no dispersion, so it binds large fragments too weakly. A star marks what is adsorbed. Each fragment is alone in its cell on a clean face, where a film that grows is crowded and rough. Energies are electronic, with no zero-point energy unless they say so. The slab is Mo30Si24, with its lowest 21 atoms held, in a cell of 1.01 nm² by 22.5 Å, with a dipole correction. Its k-mesh is 2×2 shifted for structures and 3×3 for energies, which are extrapolated from a Gaussian smearing of 0.2 eV. Each energy had a search for lower electronic states. rev-vdW-DF2's also tested for a magnet, and the other methods have spin only where it found one. Wavenumbers are with the slab held still, so by the reduced mass the stretch of a bond to one of its atoms is too low, by up to about half where that atom is much the lighter. Reactants and products are each at their lowest found, and apart, from runs that aren't among those timed here. Atoms count as bonded within 1.22 times the sum of their covalent radii plus 0.1 Å, and hollows of different stacking aren't told apart.", "search": "The learned potential PET-MAD began 18 scans and 40 guesses with the bonds half made, and refined the lowest, which it also tried at 24 other places. Another learned potential climbed from 32 copies of the lowest tops. DFT tried 2 of the lowest paths, and a lower one may exist. Moves between sites and conformers are taken to be faster than the step. One calculator jumped between all these structures, which is the likely cause of any warning on its trajectory's energy.", "known_errors": ["Against 15 barriers of small molecules on Ru, Rh, Ir and NiAl, derived from measurements (three are those of functionals that match molecular beams, one of them RPBE), the mean absolute error was 0.41 eV (46% of the mean size) in rev-vdW-DF2, 0.50 (55%) in r²SCAN+rVV10, 0.35 (39%) in optB88-vdW and 0.16 (18%) in RPBE. On average rev-vdW-DF2 put the 7 from the gas 0.56 eV (77%) too low, the 5 splittings on the surface 0.29 eV (31%) too low and the 3 recombinations 0.28 eV (22%) too high. In rev-vdW-DF2, 29 differences between them of over 0.2 eV (0.87 on average) were 58% off, and 86% had the right sign. So rev-vdW-DF2 missed our pass mark (0.2 eV and 25%, with differences under 50% off and 85% right in sign). RPBE met it. Trends between faces are barely tested. No measured case had a halogen, a precursor or a large ligand, or was on Mo or a silicide.", "A random 162 steps were searched again on PET-MAD alone, about three times as hard and from another seed. In rev-vdW-DF2 its top was over 0.1 eV lower (about 14% of a typical barrier) in 24, and that much higher in 11. Only 10 of the lower ones were converged saddles that lead to the products, and those were at most 0.5 eV lower.", "As a test of the program alone, VASP made r²SCAN+rVV10 single points on the same structures for 1099 steps of smaller fragments without spin. Its barriers differed from our DFT code's by a mean 0.004 eV (0.6% of their mean size), and by at most 0.03."], "outcome": "The top is a saddle that was converged on DFT's forces, with a negative curvature along its mode. DFT relaxations from its two sides gave the structures before and after it. Those could stop at 0.05 eV/Å, so either may be a shelf and no true minimum.", "top_above_the_reactants_eV": {"rev-vdW-DF2": 1.54, "r²SCAN+rVV10": 1.74, "optB88-vdW": 1.61, "RPBE": 1.67, "range": "0.20 eV, 12% of their mean size (0.20 eV without RPBE)"}, "reaction_energy_eV": {"rev-vdW-DF2": 0.54, "r²SCAN+rVV10": 0.56, "optB88-vdW": 0.66, "RPBE": 0.68, "range": "0.14 eV, 23% of their mean size (0.12 eV without RPBE)", "signs": "agree"}, "rates": {"about": "By transition-state theory, at kT/h over the highest in free energy of the top and the two sides, with no tunnelling, diffusion or count of equivalent paths. Where two fragments meet, a constant is per site, and is to be multiplied by both coverages. The adsorbate's atoms vibrate harmonically on a rigid slab, with imaginary modes and those under 50 cm⁻¹ raised to that, which understates the entropy of what is loosely bound.", "°C": [200, 300, 400], "forward": {"rev-vdW-DF2_zero_point_change_to_the_top_eV": -0.13, "rev-vdW-DF2_prefactor_over_the_top_at_300_°C_per_s": "5.6e+12", "log10_rate_constant_per_s": {"rev-vdW-DF2": [-2.3, 0.4, 2.3], "r²SCAN+rVV10": [-4.5, -1.4, 0.8], "optB88-vdW": [-3.1, -0.3, 1.7], "RPBE": [-3.7, -0.7, 1.3], "range": [2.2, 1.8, 1.5], "range_without_RPBE": [2.2, 1.8, 1.5]}}, "backward": {"rev-vdW-DF2_zero_point_change_to_the_top_eV": -0.06, "rev-vdW-DF2_prefactor_over_the_top_at_300_°C_per_s": "1.1e+13", "log10_rate_constant_per_s": {"rev-vdW-DF2": [3.0, 4.8, 6.1], "r²SCAN+rVV10": [1.1, 3.2, 4.7], "optB88-vdW": [3.5, 5.3, 6.5], "RPBE": [3.1, 4.9, 6.1], "range": [2.4, 2.1, 1.8], "range_without_RPBE": [2.4, 2.1, 1.8]}}}, "in_rev-vdW-DF2": {"apart": {"CCHCHCHCHC*": "C to 1 Mo and 2 Si (×2); C to 1 Mo (×2)", "CHCHC*": "C to 2 Mo and 1 Si; C to 1 Mo; C to 1 Mo and 1 Si"}, "along_the_path": {"before": {"eV_against_the_top_on_the_structures_mesh": -1.29, "parting_C4–C6_Å": 1.55, "bonded": "C to 2 Mo and 1 Si (×2); C to 1 Mo (×2); C to 1 Si (×2)"}, "top": {"eV_against_the_top_on_the_structures_mesh": 0.0, "parting_C4–C6_Å": 2.24, "bonded": "C to 2 Mo and 1 Si (×2); C to 1 Si (×2); C to 1 Mo"}, "after": {"eV_against_the_top_on_the_structures_mesh": -0.51, "parting_C4–C6_Å": 3.15, "bonded": "C to 2 Mo and 1 Si (×2); C to 1 Si; C to 1 Mo and 1 Si; C to 1 Mo"}}, "at_the_top": {"bonds_to_the_slab_Å": {"C1–Mo(s)": [2.08, 2.09], "C1–Si(s)": [2.15], "C4–Si(s)": [1.93], "C6–Si(s)": [1.9], "C8–Mo(s)": [2.37], "C10–Si(s)": [1.88], "C10–Mo(s)": [2.09, 2.21]}, "own_bonds_Å": {"C1–C2": 1.42, "C2–C4": 1.42, "C6–C8": 1.45, "C8–C10": 1.41}, "bader_charge_e": -3.32, "bader_charges_e": {"C1": -0.93, "C2": 0.0, "C4": -0.65, "C6": -0.66, "C8": -0.1, "C10": -1.14}, "work_function_eV": {"clean": 4.92, "with_it": 4.3}, "d_band_centre_of_the_bonded_atoms_when_clean_eV": -0.32, "largest_move_of_a_slab_atom_Å": 0.21, "wavenumbers_cm-1": "413i 153 271 288 318 332 379 426 444 475 479 529 656 666 756 773 850 890 1023 1033 1164 1187 1212 1226 1304 1344 2960 2962 2988 3023", "structure_Å": "C1 0.00 0.00 0.47; C2 0.06 0.80 1.64; H3 -0.45 0.44 2.55; C4 0.69 2.07 1.69; H5 0.88 2.49 2.69; C6 -0.91 3.63 1.47; H7 -0.87 4.23 2.40; C8 -2.19 2.99 1.26; H9 -2.96 3.22 2.00; C10 -2.51 2.02 0.28; Si(s) -1.35 1.04 -0.83; Mo(s) 1.36 0.33 -1.08; Mo(s) -0.59 -1.52 -0.83; Si(s) 1.71 2.61 0.14; Si(s) 0.03 4.35 -0.01; Mo(s) -2.38 3.85 -0.94; Mo(s) -4.16 1.68 -0.94"}}, "run_times": ["a search for a fragment's poses with the learned potential PET-MAD (64 atoms): 777 s on 16 vCPUs (AMD EPYC).", "a search for a step's saddles with the learned potential PET-MAD (64 atoms): 1,089 s on 16 vCPUs (Intel Xeon).", "rev-vdW-DF2 search for a saddle and its ends in our DFT code, with the learned potential PET-MAD choosing the steps, 2 runs (64 atoms): 780 to 1,077 s each on 16 vCPUs (Intel Xeon).", "rev-vdW-DF2 relaxation of a slab in our DFT code (54 atoms): 20 s on 16 vCPUs (AMD EPYC).", "rev-vdW-DF2 single point on a slab in our DFT code, with a search for lower electronic states, 3 runs (54 to 64 atoms): 14 to 336 s each on 16 vCPUs (AMD EPYC, Intel Xeon).", "r²SCAN+rVV10 single point on a slab in our DFT code, with a search for lower electronic states, 2 runs (54 to 64 atoms): 99 to 105 s each on 16 vCPUs (Intel Xeon).", "optB88-vdW single point on a slab in our DFT code, with a search for lower electronic states, 2 runs (54 to 64 atoms): 19 to 57 s each on 16 vCPUs (AMD EPYC, Intel Xeon).", "RPBE single point on a slab in our DFT code, with a search for lower electronic states, 2 runs (54 to 64 atoms): 16 to 46 s each on 16 vCPUs (AMD EPYC, Intel Xeon).", "searches for saddles and their ends with a learned potential, and not DFT (64 atoms): 25 s on one shared H100.", "rev-vdW-DF2 force constants of an adsorbate by finite differences in our DFT code, 2 runs (64 atoms): 332 to 464 s each on 16 vCPUs (AMD EPYC)."]}